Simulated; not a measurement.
{"formula": "Y6SnSe3S2", "space_group": "C2/m", "property": "orbital make-up of the electronic states", "method": {"name": "r²SCAN, with Löwdin's projections of the states", "program": "our DFT code", "known_error": "In our tests on 61 crystals, our DFT code and VASP agreed within 0.05 eV on a centre and 1 point on a share nine times in ten, but another choice of orbitals often changes a share by 10 to 60% of itself, and typically moves a centre by 0.1 eV, or by 0.3 for an early metal's d and 0.7 for a metal's p."}, "notes": ["Our DFT code projects the states on free atoms' orbitals, made orthogonal by Löwdin's method, and our own script averages over energy, so counts and shares are approximate.", "A shell's centre is the mean energy of the middle 80% of its filled states, over all its element's atoms, and its marks are the means around their 10% and 90% points. Its count includes its share of the bonds, so a formally empty shell has one too.", "Energies are from the Fermi level, and states are counted down to −17 eV. A shell may have gaps between its marks, so its centre is a mean and needn't be a level. Weight in a distant band can pull a mark far out, and the centre too.", "Densities of states are of both spins, and are converged to about 5%, except beside narrow peaks and in dips. Those at the Fermi level are averaged over about 0.1 eV, so beside a steep edge they take in its tail.", "The rest of the states lies in shells that aren't named, such as most elements' outer s, or in no orbital, as between the atoms. Most metals' empty p shells aren't projected on, so their neighbours' counts and shares take in part of that weight.", "The d shell of Y is wide enough to take in part of the neighbours' states, so its weight in the filled states and at the Fermi level can be too high.", "These states are calculated without spin–orbit coupling, which would split Se 4p and Sn 5p."], "values": {"filled_shells": {"Y 4d": {"electrons_per_atom": 2.1, "centre_eV": null, "lower_mark_eV": null, "upper_mark_eV": -0.4}, "Sn 5s": {"electrons_per_atom": 1.3, "centre_eV": -7.75, "lower_mark_eV": -8.2, "upper_mark_eV": -5.9}, "Sn 5p": {"electrons_per_atom": 3.2, "centre_eV": -2.01, "lower_mark_eV": -3.8, "upper_mark_eV": -1.0}, "Se 4p": {"electrons_per_atom": 4.7, "centre_eV": -4.89, "lower_mark_eV": -6.0, "upper_mark_eV": -3.9}, "S 3p": {"electrons_per_atom": 4.6, "centre_eV": -5.56, "lower_mark_eV": -6.4, "upper_mark_eV": -4.6}}, "states_at_the_fermi_level_per_eV_per_atom": 0.33, "mean_states_per_eV_per_atom_in_ranges_from_the_fermi_level": {"−1.5 to 0 eV": 0.26, "−0.3 to 0 eV": 0.34, "0 to 0.3 eV": 0.38, "0 to 1.5 eV": 0.58}, "shares_at_the_fermi_level_percent": {"Y 4d": 83, "Se 4p": 5, "Sn 5p": 3, "S 3p": 2, "the rest": 7}, "states_at_the_fermi_level_per_eV_per_atom_of_its_element": {"Y 4d": 0.55, "Sn 5s": 0.004, "Sn 5p": 0.12, "Se 4p": 0.061, "S 3p": 0.042}}, "structure": {"cell": {"a": 17.868, "b": 4.07, "c": 8.208, "beta": 103.81}, "sites": [["Y", "4i", 0.1698, 0, 0.1039], ["Y", "4i", 0.1735, 0, 0.5725], ["Y", "4i", 0.4941, 0, 0.741], ["Sn", "2a", 0, 0, 0], ["Se", "2c", 0, 0, 0.5], ["Se", "4i", 0.3348, 0, 0.1683], ["S", "4i", 0.3321, 0, 0.6625]], "relaxed_in": "r²SCAN", "starting_structure": "a calculated one from the Alexandria database"}, "ground_state": {"method": "r²SCAN", "program": "our DFT code", "energy_above_hull_meV_per_atom": 44, "magnetic_order": "none"}, "notes_on_the_results": {"notes": ["Part of Y 4d lies far down, among the s bands, which pull its lower mark down to −10.0 eV, and can pull its centre too, which comes out at −3.57 eV, so neither is given as a value.", "Within 1.5 eV of the Fermi level the density of states, per eV and atom and averaged over about 0.1 eV, is highest (0.88) at the upper end of that range. Within 1.5 eV of the Fermi level it is lowest (0.16) at −1.45 eV."]}, "run_times": {"this_property": ["Our DFT code, r²SCAN single point with density of states (12 atoms, 405 k-points, 2,601-point k-mesh for the density of states): 94 s on 16 vCPUs (AMD EPYC)."]}}